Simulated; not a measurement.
{"formula": "C6H6FN", "space_group": "Pca2_1", "property": "effective masses", "method": {"name": "r²SCAN+rVV10 without spin–orbit coupling or phonons, as the bare bands' conductivity masses, averaged over each edge's carriers at 300 K", "program": "The DFT code and BoltzTraP2 26.3.1"}, "notes": ["A carrier's mass is the harmonic mean over directions.", "The distance to the next band is the least at one k-point, among the states within 0.1 eV of the edge.", "Coordinates of k are in the reciprocal axes of the conventional cell.", "The remaining notes are on the crystal's structure and ground state.", "In a crystal of molecules, the gap in r²SCAN+rVV10 was typically 35 to 45% narrower than by G₀W₀ in our tests."], "caution": "Some of these results are doubtful; see the notes after them.", "structure": {"cell": {"a": 10.421, "b": 5.291, "c": 8.792}, "sites": [["C", "4a", 0.0097, 0.1524, 0], ["C", "4a", 0.0662, 0.3751, 0.9452], ["C", "4a", 0.0738, 0.0015, 0.1047], ["C", "4a", 0.1881, 0.4425, -0.0011], ["C", "4a", 0.1943, 0.0739, 0.1539], ["C", "4a", 0.2527, 0.2932, 0.1039], ["H", "4a", 0.0314, 0.8284, 0.1475], ["H", "4a", 0.0397, 0.6976, 0.8217], ["H", "4a", 0.0901, 0.4898, 0.3289], ["H", "4a", 0.085, 0.9031, 0.4609], ["H", "4a", 0.1544, 0.3501, 0.6475], ["H", "4a", 0.2308, 0.6181, 0.9604], ["N", "4a", 0.0066, 0.5195, 0.8348], ["F", "4a", 0.257, 0.9236, 0.2558]], "relaxed_in": "r²SCAN+rVV10", "starting_structure": "a measured one from the Crystallography Open Database"}, "values": {"electron_mass_mₑ": 1.5, "electron_masses_by_direction_mₑ": {"along c": 0.98, "along b": 1.5, "along a": 4.1}, "electron_density_of_states_mass_mₑ": 1.7, "effective_density_of_conduction_states_at_300_K_per_cm3": 5.7e+19, "conduction_bottom_at": "zone-boundary point k = (0, 0.5, 0)", "distance_to_the_next_conduction_band_eV": 0.0, "hole_mass_mₑ": 3.2, "hole_masses_by_direction_mₑ": {"along c": 1.7, "along b": 3.6, "along a": 16}, "hole_density_of_states_mass_mₑ": 4.0, "effective_density_of_valence_states_at_300_K_per_cm3": 2e+20, "valence_top_at": "zone-boundary point k = (0, 0.5, 0)", "distance_to_the_next_valence_band_eV": 0.0}, "ground_state": {"method": "r²SCAN+rVV10", "program": "dft", "energy_above_hull_meV_per_atom": 245, "magnetic_order": "none"}, "notes_on_the_results": {"notes": ["The remaining notes are on the crystal's structure and ground state.", "Its volume ends 8% smaller than in the measured structure from which it began. The calculation leaves out thermal and zero-point expansion."], "on_the_method": {"known_error": "We have no test on crystals of molecules or on bands as narrow as its holes', whose masses depend strongly on the functional, and whose real carriers often hop as small polarons."}}, "run_times": {"this_property": ["r²SCAN+rVV10 single point with band energies, 5 runs (56 atoms, 24 k-points): from 18 s (bands at 28 k-points) to 2.5 min (bands at 320 k-points) on 16 vCPUs, summing to 6.3 min.", "BoltzTraP2, band interpolation and Boltzmann transport (56 atoms, 8 bands, 372 irreducible k-points): 4 s on 4 vCPUs (AMD EPYC).", "Together these used 1.7 vCPU-hours."]}}